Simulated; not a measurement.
{"material": "amorphous Sn₆₇In₂₄Zn₉ oxide", "nominal_atomic_percent": {"In": 8.6, "O": 64.16, "Sn": 24.01, "Zn": 3.23}, "how_its_cells_were_made": "The learned potential PET-MAD-S 1.6 cooled 6 melts of about 100 atoms (starting temperature 3400 to 3900 K) at 75 to 86 K/ps, with its pressure corrected to DFT's, to 45% of their starting temperature, and then to 300 K in a few ps. VASP, in r²SCAN+rVV10 without spin, then relaxed each glass's atoms and volume at 0 K. Springs kept the hot anions from pairing. So fast a quench leaves more disorder than a real glass has, and the composition may really crystallise or unmix.", "cell": "Number 3 of 6. One cell's values scatter about the glass's.", "atoms_in_the_cell": {"In": 10, "O": 66, "Sn": 24, "Zn": 3}, "structure": {"method": "A learned potential's quench, last relaxed in r²SCAN+rVV10 by our DFT code.", "cubic_cell_side_angstrom": 10.925, "positions_angstrom": {"In": [[8.56, 6.29, 9.34], [3.55, 3.97, 8.31], [2.59, 3.02, 2.62], [1.95, 10.66, 2.38], [1.47, 3.94, 5.64], [5.76, 3.88, 0.33], [8.45, 1.51, 0.49], [1.52, 9.03, 10.21], [8.25, 10.61, 3.1], [4.78, 5.55, 4.56]], "O": [[9.61, 5.1, 1.58], [4.37, 5.62, 0.52], [1.75, 4.42, 1.26], [3.32, 8.14, 1.3], [10.67, 9.63, 9.0], [7.22, 5.67, 10.79], [7.27, 9.47, 4.64], [5.43, 0.91, 4.82], [5.8, 3.53, 4.21], [1.66, 1.66, 1.02], [0.68, 3.54, 3.59], [5.62, 8.07, 6.16], [10.39, 6.76, 8.43], [0.69, 2.04, 8.69], [2.32, 10.89, 9.57], [4.58, 1.1, 9.04], [6.6, 6.46, 8.31], [6.12, 7.01, 3.19], [9.87, 2.63, 10.42], [3.54, 6.17, 8.74], [1.42, 6.93, 10.67], [4.59, 9.68, 3.6], [9.03, 4.0, 4.34], [8.35, 7.79, 6.67], [2.74, 3.03, 9.96], [7.01, 2.52, 10.26], [1.78, 4.74, 7.48], [4.43, 2.47, 1.27], [7.26, 10.9, 10.05], [8.99, 10.53, 1.11], [8.8, 7.82, 1.07], [8.4, 1.3, 4.65], [3.2, 6.17, 3.29], [3.24, 6.88, 5.75], [10.7, 2.79, 6.27], [8.51, 4.54, 8.06], [6.8, 1.41, 2.35], [8.24, 8.41, 9.27], [3.9, 10.72, 1.1], [0.55, 0.78, 4.0], [0.43, 8.23, 5.93], [1.92, 8.13, 8.26], [3.26, 3.69, 4.55], [6.52, 9.86, 1.87], [9.9, 9.44, 3.66], [0.8, 9.59, 1.1], [6.74, 5.64, 5.54], [6.39, 2.57, 7.09], [4.69, 4.49, 6.56], [1.28, 0.04, 6.77], [9.21, 2.2, 2.4], [8.87, 1.48, 8.03], [3.8, 9.88, 6.68], [0.54, 5.74, 5.02], [6.57, 10.64, 7.22], [1.88, 9.23, 4.0], [8.76, 6.67, 3.61], [5.42, 4.34, 9.18], [4.95, 8.41, 8.89], [6.07, 7.93, 0.33], [3.19, 1.15, 3.36], [3.25, 2.2, 6.89], [0.19, 4.61, 9.53], [9.73, 10.32, 6.52], [6.87, 4.4, 2.05], [0.74, 6.9, 2.63]], "Sn": [[1.36, 6.18, 8.81], [3.42, 1.3, 10.77], [0.33, 10.03, 5.04], [10.0, 3.27, 8.3], [3.77, 7.87, 7.39], [6.6, 1.26, 8.71], [5.45, 9.94, 5.46], [7.53, 3.04, 3.35], [2.52, 6.3, 1.35], [10.18, 2.26, 4.26], [3.01, 0.42, 7.74], [6.57, 4.66, 7.38], [7.43, 7.43, 4.94], [4.76, 2.61, 5.61], [10.68, 0.43, 8.05], [5.28, 6.59, 9.9], [0.84, 3.17, 10.8], [10.38, 5.32, 3.36], [7.89, 6.14, 1.76], [4.99, 0.62, 2.62], [5.11, 8.41, 2.07], [1.76, 7.26, 4.45], [10.03, 8.42, 7.45], [7.69, 9.26, 0.14]], "Zn": [[8.08, 0.49, 6.31], [10.42, 8.48, 2.02], [6.78, 8.58, 7.92]]}}, "density": {"method": "The volume that VASP's r²SCAN+rVV10 gave after the learned potential's quench.", "known_error": "It was 4% from the measured density (root mean square) in 45 oxide glasses and dense films.", "g_per_cm3": 6.68}, "thermal_conductivity": {"method": "Calculated by the harmonic theory of Allen and Feldman, in r²SCAN+rVV10 without spin, by our plane-wave PAW DFT code. That relaxed the cell's atoms again at its volume, to 0.003 eV/Å, and found its force constants by perturbation theory, at 500 eV and Γ. They were interpolated to 4×4×4 wavevectors, with the long-ranged forces of the Born charges. A mode's diffusivity sums its couplings to the others by the heat flux, and we gave that sum's delta function a Gaussian's standard deviation of 1 meV, which is four spacings of the lower half of the modes. The modes have Bose–Einstein statistics, and the structure is frozen at every temperature. Anharmonicity, the long free paths of sound waves, any electrons' heat and a film's interfaces are left out.", "known_error": "It usually reads low, and it failed its check on films. For about 55 bulk oxide glasses at room temperature, it gave a median 0.8 of the measured value, and 0.65 to 1.1 for eight in ten. About a quarter of those were measured as diffusivities, which we multiplied by our own heat capacities. For 19 oxide and nitride films the median was 0.8 too, but that range was 0.5 to 1.6, and it predicted the changes between one laboratory's films no better than assuming none. In–Zn and In–Ga–Zn oxides read 0.45 to 0.75, and no oxide of Hf or Zr could be checked. Other temperatures are nearly unchecked, and the cold values can be much lower still, as Si₃N₄'s was at 100 K.", "at_300_k_w_per_m_k": 0.793, "along_x_y_and_z_at_300_k_w_per_m_k": [0.746, 0.816, 0.817], "by_temperature_w_per_m_k": {"100 K": 0.431, "150 K": 0.573, "200 K": 0.673, "250 K": 0.744, "300 K": 0.793, "400 K": 0.854, "500 K": 0.887, "600 K": 0.906}}, "dielectric_response": {"method": "Perturbation theory in r²SCAN+rVV10 by our DFT code, on a shifted 2×2×2 mesh, with the ions' part from the harmonic modes at Γ. One soft mode can dominate that part in a cell.", "known_error": "These weren't themselves checked against measurements. In 356 oxide cells both constants were a median 2% above those of a method in VASP, whose static constant erred by about 25% against measured oxides. That one was 1.6 to 1.8 times too high for five of nine films with much La or Zr, and only 0.4 to 0.6 of the four highest measured constants, those of Nb₂O₅, SrTa₂O₆, LaLuO₃ and a bismuth borate.", "electronic_dielectric_constant": 4.33, "static_dielectric_constant": 16.1, "mean_born_charges_e": {"In": 3.38, "O": -2.1, "Sn": 4.08, "Zn": 2.27}}, "run_times": ["r²SCAN+rVV10 relaxation, perturbation theory with a field and Allen–Feldman sums in our DFT code (103 atoms): 746 s on 16 vCPUs (AMD EPYC)."]}